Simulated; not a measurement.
{"formula": "ScNiCu2", "space_group": "I4/mmm", "property": "relaxed structure and formation energy", "method": {"name": "r²SCAN", "program": "dft", "known_error": "On alloys and other crystals with few anions or none in our tests, it missed measured formation enthalpies by 0.05 eV per atom and volumes by 1.5% on average. Its competing phases and elements may have used any of our builds. Put on one zero, their energies agreed within 0.13 meV per atom in nine of ten, but about one magnetic run in fifty ended in another state."}, "notes": ["A learned potential took the relaxation's first steps, and DFT finished it. No distortion of lower symmetry was looked for, except any that an order of spins or orbitals brings, so the crystal may be unstable against one.", "The hull is built from a list of measured and predicted phases of these elements, in the same method. Most of those were relaxed by a learned potential and then loosely by DFT, which in a few left the potential's cell as it was.", "In our tests the cohesive energies of 22 transition metals missed by 0.4 eV per atom on average, and a compound carries its elements' errors in proportion.", "The states at the Fermi level are averaged over about 0.1 eV.", "The formation energy is relative to hcp Sc (ferromagnetic in r²SCAN, unlike the real metal; the moments lower that metal by about 40 meV per Sc atom), ferromagnetic fcc Ni and fcc Cu.", "Our list of phases has no other structure of this formula, so none was compared."], "structure": {"cell": {"a": 3.628, "c": 8.035}, "sites": [["Sc", "2a", 0, 0, 0], ["Ni", "2b", 0, 0, 0.5], ["Cu", "4d", 0, 0.5, 0.25]], "relaxed_in": "r²SCAN", "before_relaxation": {"source": "a calculated one from the Alexandria database", "space_group": "I4/mmm", "cell": {"a": 3.667, "c": 8.128}, "sites": [["Sc", "2a", 0, 0, 0], ["Ni", "2b", 0, 0, 0.5], ["Cu", "4d", 0, 0.5, 0.25]]}}, "values": {"formation_energy_eV_per_atom": -0.251, "energy_above_hull_meV_per_atom": 58, "cohesive_energy_eV_per_atom": 4.37, "band_gap_eV": 0.0, "states_at_fermi_level_per_eV_per_atom": 0.43, "unenhanced_sommerfeld_coefficient_mJ_per_K2_per_mol_of_atoms": 1.01, "density_g_per_cm3": 7.25, "volume_Å3_per_atom": 13.22, "magnetic_order": "none", "dimensions_of_bonding": 3, "is_polar": false, "nearest_neighbours_Å": {"Cu–Cu": 2.57, "Sc–Ni": 2.57}, "neighbours": {"Sc": "4 Ni at 2.57 Å and 8 Cu at 2.71 Å [cuboctahedron]", "Ni": "4 Sc at 2.57 Å and 8 Cu at 2.71 Å [cuboctahedron]", "Cu": "4 Cu at 2.57 Å, 4 Sc at 2.71 Å and 4 Ni at 2.71 Å [cuboctahedron]"}, "shortest_distances_of_other_pairs_Å": {"Sc–Sc": 3.63, "Ni–Ni": 3.63}, "lowest_mixture_of_other_formulas": [{"formula": "Sc2Cu7", "space_group": "C2/m", "share_of_atoms": 0.5, "formation_energy_eV_per_atom": -0.219, "structure_is_from": "our own calculations"}, {"formula": "ScNi2", "space_group": "Fd-3m", "share_of_atoms": 0.25, "formation_energy_eV_per_atom": -0.488, "structure_is_from": "the Materials Project"}, {"formula": "Sc2Ni3Cu4", "space_group": "Fmmm", "share_of_atoms": 0.25, "formation_energy_eV_per_atom": -0.309, "structure_is_from": "Alexandria"}], "energy_above_that_mixture_meV_per_atom": 58}, "notes_on_the_results": {"notes": ["The relaxed crystal is itself among the listed phases, one from Alexandria.", "No lower state came from starting with parallel or opposed spins."]}, "run_times": {"relaxation_and_ground_state": ["The learned potential PET-OMat, first guess at the structure, which DFT may not use (4 atoms): 8 s on 4 vCPUs (AMD EPYC).", "r²SCAN single point, 8 runs: from 4 s (4 atoms, 600 k-points, spin-polarised, light settings) to 25 s (8 atoms, 300 k-points, spin-polarised, light settings) on 4 vCPUs, summing to 91 s.", "r²SCAN relaxation (4 atoms, 800 k-points, 5 steps): 6 s on 4 vCPUs (AMD EPYC 9R45).", "r²SCAN relaxation (4 atoms, 3,888 k-points, 4 steps): 6 s on 16 vCPUs (AMD EPYC).", "r²SCAN single point with band energies (4 atoms, 864 k-points, bands at 336 k-points): 14 s on 4 vCPUs (AMD EPYC).", "Together these used 9.5 vCPU-minutes."]}}